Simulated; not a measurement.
{"formula": "Mo2Cu3Ga8", "space_group": "I-43d", "property": "relaxed structure and formation energy", "method": {"name": "r²SCAN", "program": "dft", "known_error": "On alloys and other crystals with few anions or none in our tests, it missed measured formation enthalpies by 0.05 eV per atom and volumes by 1.5% on average. Its competing phases and elements may have used any of our builds. Put on one zero, their energies agreed within 0.13 meV per atom in nine of ten, but about one magnetic run in fifty ended in another state."}, "notes": ["A learned potential took the relaxation's first steps, and DFT finished it. No distortion of lower symmetry was looked for, except any that an order of spins or orbitals brings, so the crystal may be unstable against one.", "The hull is built from a list of measured and predicted phases of these elements, in the same method. Most of those were relaxed by a learned potential and then loosely by DFT, which in a few left the potential's cell as it was.", "In our tests the cohesive energies of 22 transition metals missed by 0.4 eV per atom on average, and a compound carries its elements' errors in proportion.", "The states at the Fermi level are averaged over about 0.1 eV.", "A label such as Ga1 counts that element's sites, in the structure's order.", "The formation energy is relative to bcc Mo, fcc Cu and α-Ga.", "Our list of phases has no other structure of this formula, so none was compared."], "values": {"formation_energy_eV_per_atom": -0.196, "energy_above_hull_meV_per_atom": 0, "cohesive_energy_eV_per_atom": 3.71, "band_gap_eV": 0.0, "states_at_fermi_level_per_eV_per_atom": 0.27, "unenhanced_sommerfeld_coefficient_mJ_per_K2_per_mol_of_atoms": 0.63, "density_g_per_cm3": 7.41, "volume_Å3_per_atom": 16.21, "magnetic_order": "none", "dimensions_of_bonding": 3, "is_polar": false, "nearest_neighbours_Å": {"Cu–Ga": 2.55, "Mo–Ga": 2.56}, "neighbours": {"Mo": "8 Ga (1 at 2.56, 1 at 2.59 and 6 at 2.60 Å) and 3 Cu at 2.74 Å", "Cu": "8 Ga at 2.55 to 2.67 Å and 2 Mo at 2.74 Å", "Ga1": "2 Mo at 2.56 and 2.59 Å, 3 Cu at 2.60 Å and 6 Ga (3 at 2.71 and 3 at 3.25 Å)", "Ga2": "3 Cu (1 at 2.55, 1 at 2.62 and 1 at 2.67 Å), 2 Mo at 2.60 Å and 6 Ga at 2.71 to 3.25 Å"}, "shortest_distances_of_other_pairs_Å": {"Cu–Cu": 3.44}, "lowest_mixture_of_other_formulas": [{"formula": "Mo2CuGa5", "space_group": "P-4m2", "share_of_atoms": 0.349, "formation_energy_eV_per_atom": -0.187, "structure_is_from": "OQMD"}, {"formula": "MoGa4", "space_group": "Im-3m", "share_of_atoms": 0.333, "formation_energy_eV_per_atom": -0.175, "structure_is_by_analogy": true}, {"formula": "Cu10Ga7", "space_group": "C2/m", "share_of_atoms": 0.318, "formation_energy_eV_per_atom": -0.121, "structure_is_by_analogy": true}], "energy_above_that_mixture_meV_per_atom": -34}, "structure": {"cell": {"a": 11.901}, "sites": [["Mo", "16c", 0.0208, 0.0208, 0.0208], ["Cu", "24d", 0.0196, 0, 0.25], ["Ga", "16c", 0.145, 0.145, 0.145], ["Ga", "48e", 0.1098, 0.378, 0.8778]], "relaxed_in": "r²SCAN", "before_relaxation": {"source": "a calculated one from the Materials Project", "space_group": "I-43d", "cell": {"a": 12.015}, "sites": [["Mo", "16c", 0.0196, 0.0196, 0.0196], ["Cu", "24d", 0.0144, 0, 0.25], ["Ga", "16c", 0.1435, 0.1435, 0.1435], ["Ga", "48e", 0.1136, 0.3788, 0.8788]]}}, "notes_on_the_results": {"notes": ["The relaxed crystal is itself among the listed phases, one from the Materials Project, and the Materials Project or the COD lists a sample in its space group.", "No lower state came from starting with parallel spins."]}, "run_times": {"relaxation_and_ground_state": ["The learned potential PET-MAD, first guess at the structure, which DFT may not use (52 atoms): 13 s on 4 vCPUs (Intel Xeon).", "r²SCAN single point, 5 runs (52 atoms): from 19 s (4×4×4 k-mesh, light settings) to 40 s (4×4×4 k-mesh, spin-polarised, light settings) on 16 vCPUs (AMD EPYC), summing to 2.5 min.", "r²SCAN relaxation (52 atoms, 4×4×4 k-mesh, 5 steps): 43 s on 16 vCPUs (AMD EPYC).", "r²SCAN single point with band energies, 2 runs (52 atoms, 4×4×4 k-mesh, bands at 32 k-points): 80 to 83 s each on 16 vCPUs (AMD EPYC).", "Together these used 96 vCPU-minutes."]}}